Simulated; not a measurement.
{"formula": "SnTaS2", "space_group": "P-6m2", "property": "plasma frequency and Fermi velocity", "method": {"name": "r²SCAN", "program": "The DFT code and BoltzTraP2 26.3.1", "known_error": "In our tests on 28 metals, its plasma frequencies missed the measured ones by 13% in the median and were mostly too high, most of all in the magnets Fe and FeSn, at 1.7 and 2.6 times the measured."}, "notes": ["BoltzTraP2 interpolated the bands from 480 irreducible k-points. The sums over the Fermi surface are at 300 K, without spin–orbit coupling. The plasma frequency is Drude's, unscreened. All electrons are taken to have one mean free path λ, which isn't calculated. Correlations that make electrons heavier are left out."], "structure": {"cell": {"a": 3.327, "c": 8.765}, "sites": [["Sn", "1a", 0, 0, 0], ["Ta", "1d", "1/3", "2/3", 0.5], ["S", "2g", 0, 0, 0.3229]], "relaxed_in": "r²SCAN", "starting_structure": "a calculated one from the Alexandria database"}, "values": {"plasma_frequency_eV": 4.37, "rms_fermi_velocity_1e5_m_per_s": 7.93, "resistivity_times_mean_free_path_1e-16_ohm_m2": 23.2, "lowest_plasma_frequency_eV": 2.42, "highest_plasma_frequency_eV": 5.08, "resistivity_times_mean_free_path_along_best_axis_1e-16_ohm_m2": 17.8, "resistivity_times_mean_free_path_along_worst_axis_1e-16_ohm_m2": 58.6}, "ground_state": {"method": "r²SCAN", "program": "dft", "energy_above_hull_meV_per_atom": 4, "magnetic_order": "none"}, "notes_on_the_results": {"notes": ["The plasma frequency is 5.08 eV in the ab plane and 2.42 along c, with a root mean square of 4.37. On their own k-mesh, these sums have 0.24 states per eV and atom at the Fermi level.", "The resistivity times λ is 17.8 × 10⁻¹⁶ Ω m² in the ab plane and 58.6 along c, with a harmonic mean of 23.2."]}, "run_times": {"this_property": ["r²SCAN single point with band energies, 5 runs (4 atoms, 720 k-points): from 11 s (bands at 96 k-points) to 16 s (bands at 320 k-points) on 4 vCPUs (AMD EPYC), summing to 69 s.", "BoltzTraP2, band interpolation and Boltzmann transport, 3 runs (4 atoms, 3 bands): from 8 s (96 irreducible k-points) to 8 s (480 irreducible k-points) on 4 vCPUs (AMD EPYC), summing to 24 s.", "Together these used 6.2 vCPU-minutes."]}}